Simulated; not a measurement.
{"formula": "KCoMoCl6", "space_group": "C2", "property": "electric field gradients and quadrupole couplings", "method": {"name": "r²SCAN+U+rVV10 (U = 2.3 eV on Co and 2.7 eV on Mo)", "program": "dft", "known_error": "In our tests on 74 crystals, none a known magnet or with a U, 83 quadrupole couplings lay typically 10% from the measured ones, but small ones can be far off, and in four salts with nearly degenerate d orbitals Fe's Mössbauer splittings were mostly 1.6 to 3 times too large."}, "notes": ["The gradients are for atoms at rest. Vzz is the tensor's principal value of largest size. A coupling is the size of eQVzz/h, for the isotope's tabulated quadrupole moment Q (Stone, IAEA, INDC(NDS)-0833, 2021). A site's number counts its element's sites in the structure's order.", "The gradients are those of the magnetic state, whose order, uneven filling of the orbitals or slight distortion can give a site a gradient or an asymmetry that the structure's symmetry forbids. Where it makes a site's atoms differ, the largest is given. An NQR line leaves out the hyperfine field of that order, which would split it.", "The remaining notes are on the crystal's structure and ground state.", "The crystal's structure is within 0.1 Å of space group P312.", "r²SCAN+U+rVV10 can choose the wrong magnetic order, or give one to a crystal that really has none.", "With a U, an order of the d orbitals can distort a crystal far more than it really does."], "caution": "The crystal's structure or ground state is in some doubt; see the notes after the results.", "structure": {"cell": {"a": 6.327, "b": 11.028, "c": 6.84, "beta": 90.1}, "sites": [["K", "2a", 0, 0, 0], ["Co", "2b", 0, 0.6669, 0.5], ["Mo", "2b", 0, 0.3338, 0.5], ["Cl", "4c", 0.1324, 0.5014, 0.706], ["Cl", "4c", 0.1787, 0.8182, 0.7035], ["Cl", "4c", 0.1827, 0.1813, 0.7047]], "relaxed_in": "r²SCAN+U+rVV10 (U = 2.3 eV on Co and 2.7 eV on Mo)", "starting_structure": "a calculated one from the Alexandria database"}, "values": {"sites": {"K": {"Vzz_1e21_V_per_m2": -1.26, "asymmetry": 0.01, "isotope": "39K", "quadrupole_coupling_size_MHz": 1.84, "highest_NQR_line_MHz": 0.922}, "Co": {"Vzz_1e21_V_per_m2": 8.3, "asymmetry": 0.07, "isotope": "59Co", "quadrupole_coupling_size_MHz": 84.3, "highest_NQR_line_MHz": 18.1}, "Mo": {"Vzz_1e21_V_per_m2": 0.73, "asymmetry": 0.3, "isotope": "95Mo", "quadrupole_coupling_size_MHz": 0.391, "highest_NQR_line_MHz": 0.115}, "Cl1": {"Vzz_1e21_V_per_m2": -9.89, "asymmetry": 0.69, "Vzz_axis": "at 89° to its shortest bond (to Co)", "isotope": "35Cl", "quadrupole_coupling_size_MHz": 19.5, "highest_NQR_line_MHz": 10.5}, "Cl2": {"Vzz_1e21_V_per_m2": -9.75, "asymmetry": 0.71, "Vzz_axis": "at 90° to its shortest bond (to Co)", "isotope": "35Cl", "quadrupole_coupling_size_MHz": 19.3, "highest_NQR_line_MHz": 10.4}, "Cl3": {"Vzz_1e21_V_per_m2": -9.84, "asymmetry": 0.71, "Vzz_axis": "at 90° to its shortest bond (to Co)", "isotope": "35Cl", "quadrupole_coupling_size_MHz": 19.4, "highest_NQR_line_MHz": 10.5}}}, "ground_state": {"method": "r²SCAN+U+rVV10", "program": "dft", "energy_above_hull_meV_per_atom": 13, "magnetic_order": "ferrimagnetic"}, "notes_on_the_results": {"notes": ["By Löwdin's projections, Cl1's p orbital along the axis of Vzz holds 1.95 electrons, and the two across it 1.80 each on average; Cl2's p orbital along the axis of Vzz holds 1.95 electrons, and the two across it 1.80 each on average; Cl3's p orbital along the axis of Vzz holds 1.95 electrons, and the two across it 1.80 each on average. These counts move charge from anions to cations, so they compare only between sites with like neighbours, and to about 0.03 electron. In our tests an imbalance of under 0.2 electron followed the gradient poorly.", "The remaining notes are on the crystal's structure and ground state.", "The crystal's relaxation began in space group P312 with 9 atoms in the primitive cell, and didn't keep that symmetry.", "The electrons with a U may settle in several states, and this is the lowest that a search found in this cell.", "The gap in r²SCAN+U+rVV10 may be too narrow, but a U on Mo or W can also open a gap in a crystal that is really a metal."]}, "run_times": {"this_property": ["r²SCAN+U+rVV10 single point with electric field gradients (9 atoms, 192 k-points, spin-polarised): 23 s on 16 vCPUs (AMD EPYC).", "r²SCAN+U+rVV10 single point (9 atoms, 192 k-points, spin-polarised): 63 s on 16 vCPUs (Intel Xeon).", "Together these used 23 vCPU-minutes."]}}